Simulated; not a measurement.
{"formula": "SrAu2Zn2", "space_group": "I4/mmm", "property": "relaxed structure and formation energy", "method": {"name": "r²SCAN", "program": "our DFT code", "known_error": "On alloys and other crystals with few anions or none in our tests, it missed measured formation enthalpies by 0.05 eV per atom and volumes by 1.5% on average. Its competing phases and elements may have used one too. Put on one zero, their energies agreed within 0.13 meV per atom in nine of ten, but about one magnetic run in fifty ended in another state."}, "notes": ["A learned potential took the relaxation's first steps, and DFT finished it. No distortion of lower symmetry was looked for, except any that an order of spins or orbitals brings, so the crystal may be unstable against one.", "The values with spin–orbit coupling rest on a further run, with no atom moved. All the others leave it out. In our tests on six compounds, our DFT code and VASP differed by 0.01 eV per atom on average in the coupling's effect on the formation energy.", "The hull is built from a list of measured and predicted phases of these elements, in the same method. Most of those were relaxed by a learned potential and then loosely by DFT, which in a few left the potential's cell as it was.", "In our tests the cohesive energies of 22 transition metals missed by 0.4 eV per atom on average, and a compound carries its elements' errors in proportion.", "The states at the Fermi level are averaged over about 0.1 eV.", "The formation energy is relative to fcc Sr (ferromagnetic in r²SCAN, unlike the real metal; the moments lower that metal by about 8 meV per Sr atom), fcc Au and hcp Zn.", "Our list of phases has no other structure of this formula, so none was compared."], "values": {"formation_energy_eV_per_atom": -0.558, "energy_above_hull_meV_per_atom": 0, "cohesive_energy_eV_per_atom": 2.87, "band_gap_eV": 0.0, "states_at_fermi_level_per_eV_per_atom": 0.4, "unenhanced_sommerfeld_coefficient_mJ_per_K2_per_mol_of_atoms": 0.93, "density_g_per_cm3": 9.53, "volume_Å3_per_atom": 21.34, "magnetic_order": "none", "formation_energy_with_spin_orbit_eV_per_atom": -0.572, "band_gap_with_spin_orbit_eV": 0.0, "states_at_fermi_level_with_spin_orbit_per_eV_per_atom": 0.39, "dimensions_of_bonding": 3, "is_polar": false, "nearest_neighbours_Å": {"Au–Zn": 2.62, "Sr–Au": 3.33}, "neighbours": {"Sr": "8 Au at 3.33 Å and 8 Zn at 3.62 Å", "Au": "4 Zn at 2.62 Å, 1 Au at 2.82 Å and 4 Sr at 3.33 Å", "Zn": "4 Au at 2.62 Å, 4 Zn at 3.02 Å and 4 Sr at 3.62 Å [distorted cuboctahedron]"}, "lowest_mixture_of_other_formulas": [{"formula": "Sr2Au6Zn3", "space_group": "R-3c", "share_of_atoms": 0.486, "formation_energy_eV_per_atom": -0.593, "structure_is_from": "the Materials Project"}, {"formula": "Sr3Au4Zn4", "space_group": "Immm", "share_of_atoms": 0.371, "formation_energy_eV_per_atom": -0.598, "structure_is_from": "OQMD"}, {"formula": "Sr4Zn51", "space_group": "R-3", "share_of_atoms": 0.143, "formation_energy_eV_per_atom": -0.219, "structure_is_from": "the Materials Project"}], "energy_above_that_mixture_meV_per_atom": -17}, "structure": {"cell": {"a": 4.269, "c": 11.708}, "sites": [["Sr", "2a", 0, 0, 0], ["Au", "4e", 0, 0, 0.3794], ["Zn", "4d", 0, 0.5, 0.25]], "relaxed_in": "r²SCAN", "before_relaxation": {"source": "a calculated one from the Open Quantum Materials Database", "space_group": "I4/mmm", "cell": {"a": 4.315, "c": 11.849}, "sites": [["Sr", "2a", 0, 0, 0], ["Au", "4e", 0, 0, 0.3807], ["Zn", "4d", 0, 0.5, 0.25]]}}, "notes_on_the_results": {"notes": ["The relaxed crystal is itself among the listed phases, one from OQMD.", "No lower state came from starting with parallel spins."]}, "run_times": {"relaxation_and_ground_state": ["The learned potential PET-MAD, first guess at the structure, which DFT may not use (5 atoms): 17 s on 4 vCPUs (AMD EPYC).", "Our DFT code, r²SCAN single point, 5 runs (5 atoms): from 6 s (288 k-points, light settings) to 14 s (864 k-points) on 4 vCPUs (AMD EPYC), summing to 48 s.", "Our DFT code, r²SCAN relaxation (5 atoms, 400 k-points, 6 steps): 16 s on 4 vCPUs (AMD EPYC).", "Our DFT code, r²SCAN single point with band energies (5 atoms, 400 k-points, bands at 184 k-points): 16 s on 4 vCPUs (AMD EPYC).", "Our DFT code, r²SCAN single point with density of states (5 atoms, 243 k-points, 1,944-point k-mesh for the density of states): 12 s on 4 vCPUs (AMD EPYC).", "Our DFT code, r²SCAN+SOC single point with density of states (5 atoms, 243 k-points, 1,944-point k-mesh for the density of states): 12 s on 16 vCPUs (AMD EPYC).", "Together these used 10 vCPU-minutes."]}}